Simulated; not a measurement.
{"formula": "NiSnTeO6", "space_group": "P-31c", "property": "relaxed structure and formation energy", "method": {"name": "r²SCAN+U (U = 2.4 eV on Ni)", "program": "our DFT code", "known_error": "On oxides and halides with a U in our tests, it missed measured formation enthalpies by 0.03 eV per atom and volumes by 1% on average. Its competing phases and elements may have used any of our builds. Put on one zero, their energies agreed within 0.13 meV per atom in nine of ten, but about one magnetic run in fifty ended in another state."}, "notes": ["A learned potential took the relaxation's first steps, and DFT finished it. No distortion of lower symmetry was looked for, except any that an order of spins or orbitals brings, so the crystal may be unstable against one.", "The values with spin–orbit coupling rest on a further run, with no atom moved and the spins started along c. All the others leave it out. In our tests on six compounds, our DFT code and VASP differed by 0.01 eV per atom on average in the coupling's effect on the formation energy.", "The hull is built from a list of measured and predicted phases of these elements, in the same method. Most of those were relaxed by a learned potential and then loosely by DFT, which in a few left the potential's cell as it was.", "The energies of the metals with a U, and of O₂, F₂ and Cl₂, each have a shift that is fitted to measured formation enthalpies.", "In our tests on oxides of divalent Mn or Ni, the gap in r²SCAN with a U was mostly too narrow, by up to 1.8 eV.", "r²SCAN+U can choose the wrong magnetic order, or give one to a crystal that really has none."], "values": {"formation_energy_eV_per_atom": -1.454, "energy_above_hull_meV_per_atom": 40, "band_gap_eV": 1.39, "gap_is_direct": true, "least_direct_gap_eV": 1.39, "density_g_per_cm3": 6.72, "volume_Å3_per_atom": 11.01, "magnetic_order": "antiferromagnetic", "kind_of_order_is_decided_in_this_method": true, "net_moment_μB_per_formula_unit": 0.0, "formation_energy_with_spin_orbit_eV_per_atom": -1.443, "band_gap_with_spin_orbit_eV": 1.38, "dimensions_of_bonding": 3, "is_polar": false, "nearest_neighbours_Å": {"Te–O": 1.93, "Ni–O": 2.04, "Sn–O": 2.09}, "neighbours": {"Ni": "6 O at 2.04 Å [NiO₆ octahedron, angles 82 to 95°]", "Sn": "6 O at 2.09 Å [SnO₆ octahedron]", "Te": "6 O at 1.93 Å [TeO₆ octahedron]", "O": "1 Te at 1.93 Å, 1 Ni at 2.04 Å and 1 Sn at 2.09 Å"}, "shortest_distances_of_other_pairs_Å": {"Ni–Sn": 3.68}, "lowest_mixture_of_other_formulas": [{"formula": "NiTeO4", "space_group": "P2_1/c", "share_of_atoms": 0.667, "formation_energy_eV_per_atom": -1.219, "structure_is_from": "the Materials Project"}, {"formula": "SnO2", "space_group": "P4_2/mnm", "share_of_atoms": 0.333, "formation_energy_eV_per_atom": -1.968, "structure_is_from": "the Materials Project"}], "energy_above_that_mixture_meV_per_atom": 15}, "structure": {"cell": {"a": 5.073, "c": 8.894}, "sites": [["Ni", "2c", "1/3", "2/3", 0.25], ["Sn", "2b", 0, 0, 0], ["Te", "2d", "2/3", "1/3", 0.25], ["O", "12i", 0.0173, 0.3512, 0.6296]], "relaxed_in": "r²SCAN+U (U = 2.4 eV on Ni)", "before_relaxation": {"source": "a calculated one from the Alexandria database", "space_group": "P-31c", "cell": {"a": 5.137, "c": 9.001}, "sites": [["Ni", "2c", "1/3", "2/3", 0.25], ["Sn", "2b", 0, 0, 0], ["Te", "2d", "2/3", "1/3", 0.25], ["O", "12i", 0.0155, 0.3519, 0.6296]]}}, "notes_on_the_results": {"notes": ["The lowest orders that were compared lie within 1 meV per magnetic atom of each other, so in this method the crystal would order only below about 10 K, if at all, unless other pairs of spins couple more strongly.", "Through its 6 O, Ni shares edges with 3 Te, and corners with 6 Sn. Through its 6 O, Sn shares corners with 6 Ni and 6 Te. Through its 6 O, Te shares edges with 3 Ni, and corners with 6 Sn.", "The formation energy is relative to Ni's fitted energy, grey Sn, trigonal Te and O₂'s fitted energy.", "The crystal lies 40 meV per atom above another structure of this formula, one built by analogy with a form of NiPtTeO₆, in space group P4_2nm. That structure has a formation energy of −1.493 eV per atom and 11.3 Å³ per atom, and is listed with 18 atoms in its primitive cell. On its own mesh of k-points, that structure's gap is 1.6 eV in r²SCAN+U (a full calculation may find another magnetic order, and a gap that differs by about 1 eV).", "The relaxed crystal is itself among the listed phases, one from Alexandria.", "Occupations of the d shells' natural orbitals, out of 1 for each spin, with U = 2.4 eV on Ni: Ni, majority 1.00 × 3, 0.99 × 2 and minority 1.00, 0.99 × 2, 0.15 × 2.", "The band gap is direct, at Γ."]}, "run_times": {"relaxation_and_ground_state": ["The learned potential PET-OMat, first guess at the structure, which DFT may not use (18 atoms): 9 s on 4 vCPUs (Intel Xeon).", "Our DFT code, r²SCAN+U single point, 8 runs (18 atoms): from 7 s (48 k-points, light settings) to 63 s (320 k-points, spin-polarised) on 4 vCPUs, summing to 2.7 min.", "Our DFT code, r²SCAN+U single point, 4 runs (36 atoms, spin-polarised, light settings): from 8 s (50 k-points) to 17 s (48 k-points) on 16 vCPUs (AMD EPYC), summing to 44 s.", "Our DFT code, r²SCAN+U relaxation (18 atoms, 48 k-points, spin-polarised, 6 steps): 12 s on 4 vCPUs (AMD EPYC 9R45).", "Our DFT code, r²SCAN+U single point with band energies, 2 runs (18 atoms, spin-polarised): 15 s (48 k-points, bands at 8 k-points) and 1.7 min (320 k-points, bands at 51 k-points) on 4 vCPUs (Intel Xeon).", "Our DFT code, r²SCAN+U single point with band energies (18 atoms, 320 k-points, bands at 3 k-points, spin-polarised): 10 s on 16 vCPUs (AMD EPYC).", "Our DFT code, r²SCAN+U+SOC single point with band energies (18 atoms, 48 k-points, bands at 8 k-points): 5.3 min on 4 vCPUs (Intel Xeon Platinum 8488C).", "Together these used 55 vCPU-minutes."]}}